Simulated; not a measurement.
{"formula": "BaMg2As2", "space_group": "I4/mmm", "property": "effective masses", "method": {"name": "r²SCAN+rVV10 without spin–orbit coupling or phonons, as the bare bands' conductivity masses, averaged over each edge's carriers at 300 K", "program": "The DFT code and BoltzTraP2 26.3.1", "known_error": "In our tests against HSE06 with spin–orbit coupling, r²SCAN's mean masses were 8% off for the electrons of 12 semiconductors and 13% off for the holes of nine, which were mostly too light."}, "notes": ["A carrier's mass is the harmonic mean over directions.", "The distance to the next band is the least at one k-point, among the states within 0.1 eV of the edge.", "Coordinates of k are in the reciprocal axes of the conventional cell."], "caution": "The crystal's structure or ground state is in some doubt; see the notes after the results.", "values": {"electron_mass_mₑ": 0.33, "electron_masses_by_direction_mₑ": {"in the ab plane": 0.32, "along c": 0.35}, "electron_density_of_states_mass_mₑ": 0.31, "effective_density_of_conduction_states_at_300_K_per_cm3": 4.4e+18, "conduction_bottom_at": "zone-boundary point k = (0, 0, 1)", "distance_to_the_next_conduction_band_eV": 0.1, "hole_mass_mₑ": 0.54, "hole_masses_by_direction_mₑ": {"in the ab plane": 0.99, "along c": 0.29}, "hole_density_of_states_mass_mₑ": 1.6, "effective_density_of_valence_states_at_300_K_per_cm3": 5.1e+19, "valence_top_at": "near k = (0.2, 0.2, 0)", "distance_to_the_next_valence_band_eV": 0.49}, "structure": {"cell": {"a": 4.314, "c": 13.715}, "sites": [["Ba", "2a", 0, 0, 0], ["Mg", "4d", 0, 0.5, 0.25], ["As", "4e", 0, 0, 0.3637]], "relaxed_in": "r²SCAN+rVV10", "starting_structure": "a calculated one from the Alexandria database"}, "ground_state": {"method": "r²SCAN+rVV10", "program": "dft", "energy_above_hull_meV_per_atom": 30, "magnetic_order": "none"}, "notes_on_the_results": {"notes": ["The remaining notes are on the crystal's structure and ground state.", "The crystal lies 30 meV per atom above another structure of this formula, one from the Materials Project in space group P-3m1.", "At its size, the gap in r²SCAN+rVV10 is typically 20 to 40% too narrow, by our tests, and can be under half the real one."]}, "run_times": {"this_property": ["r²SCAN+rVV10 single point with band energies, 3 runs (5 atoms, 200 k-points): from 8 s (bands at 48 k-points) to 15 s (bands at 161 k-points) on 4 vCPUs (AMD EPYC), summing to 32 s.", "r²SCAN+rVV10 single point with band energies, 4 runs (5 atoms, 200 k-points): from 5 s (bands at 253 k-points) to 9 s (bands at 320 k-points) on 16 vCPUs (AMD EPYC), summing to 27 s.", "BoltzTraP2, band interpolation and Boltzmann transport (5 atoms, 5 bands, 674 irreducible k-points): 19 s on 4 vCPUs (Intel Xeon).", "Together these used 11 vCPU-minutes."]}}